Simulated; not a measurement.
{"title": "Selective deposition: a molecule's loss from a full layer of EtI [iodoethane] on bare Cu(111), by H₂O [water]", "notation": "A star marks what is bound to the surface. Where an atom or a bond is called the face's, it may be the layer's.", "scope": "Only a few sorts of loss were searched, and “the by-product” is whatever leaves the layer. The co-reactant has to react within the layer. Any that splits elsewhere on the metal and diffuses in is left out. No other isomer of what leaves was searched.", "series": [{"series": "Selective deposition: a molecule's loss from a layer of EtI [iodoethane] on each surface, by H₂O [water]", "what_changes": "the surface"}, {"series": "Selective deposition: a molecule's loss from a layer of each inhibitor on bare Cu(111), by H₂O [water]", "what_changes": "the inhibitor"}, {"series": "Selective deposition: a molecule's loss from a layer of EtI [iodoethane] on bare Cu(111), by each co-reactant", "what_changes": "the co-reactant"}], "method": {"slab": "The slab was cut from the bulk crystal, with 4 atomic layers. The lowest 2 are held at the bulk's places. Its pattern was then repeated in a wider cell. It carries a layer of C₂H₅ and I from EtI, held by C–Cu bonds (EtI → C₂H₅* + I*), with 4 in the cell, or 2.7 per nm². Learned potentials proposed that packing, and it's full by our own criterion. For each sort of loss up to three molecules were tried, from the half that the potential finds better held (or the nearest pairs, for a disulfide), and the easiest is given. A weaker one may go sooner, and the last ones later. For this record DFT relaxed all but the 54 held atoms of the slab's 140 (Cu₁₀₈C₈H₂₀I₄), in a periodic cell of 13.08 by 13.08 Å at 120° (1.48 nm²) that is 25 Å high.", "dft": "Plane-wave PAW DFT, with a cutoff of 540 eV (around which the plane waves fade out), a 2×2 mesh of k-points shifted from Γ by 0.5 and 0.5 of a step, Gaussian smearing of 0.2 eV and a dipole correction. Each gas is one molecule in a box, at the same cutoff. Structures were converged on r²SCAN+rVV10's own forces, to 0.03 eV/Å unless a doubt says otherwise, by our optimiser, in which a learned potential only chooses the next point. Each energy is then a single point with a search for lower electronic states, magnetic ones included. The values in optB88-vdW, rev-vdW-DF2 and RPBE are such single points on r²SCAN+rVV10's structures, and not those methods' own minima or saddles. RPBE has no dispersion term, so can put a state that dispersion binds, as it does a large adsorbed molecule, far too high.", "search_for_poses": "The bound state is the lowest unreacted one that the searches for reactions met, so only places near the reacting sites were tried.", "search_for_reactions": "The sorts of reaction were chosen by rule, from the molecule's groups and the face's sites. Each was searched with the potential PET-MAD (PET-MAD-S 1.6, learned from r²SCAN without spin), with D3(BJ) added, from many docked starts at a few sites of each kind, by climbing from half-made bonds and by driving them. DFT followed the likeliest paths of the likeliest sorts, going by their tops and by how firmly their products are held. A product is its own path's, and a lower one may lie at another site. A saddle has a negative curvature in DFT, and was followed down on both sides. No barrier was searched for between the gas, the bound state and a path's own start. A lower path, or another reaction altogether, may exist.", "warnings": "The optimiser's points go through the program's interface for dynamics, which can warn of a trajectory's energy whenever the search jumps to an unrelated structure. A real change of electronic state at a given structure shows against its single point, and is then listed as a doubt.", "states": "All of these are r²SCAN+rVV10's, unless a key names another method. An atom's number is its place in the cell, and a bonded neighbour is any atom within about 1.3 times the sum of the covalent radii, which at a saddle can be a mere contact. Energies count from the surface before the step, with any arriving gas far away. An imaginary wavenumber is from DFT's curvature along a direction that the optimiser's model gave, so its size is a lower limit. Where a molecule has no bound empty level, its LUMO is a state of its box. A d band's centre is taken from 10 eV below the Fermi level to 5 eV above. The dipole is the whole cell's, and is positive where its positive end is on top. Lists of vibrations hold the other atoms still, and so can give a smaller imaginary one. Positions are those of the molecule and the atoms that hold it, with the vacuum along +z."}, "known_errors": ["This method's transition states missed our check against measurements: r²SCAN+rVV10 put 18 of 19, mostly of small molecules on silicon and metals, lower against the gas than experiments do, and was off by 0.38 eV on average (76% of their mean size, or 3.7 decades in a rate at 250 °C), and rev-vdW-DF2 by 0.30 eV (59%). A second check judged r²SCAN+rVV10's mean errors by pass marks that we fixed beforehand. Its measurements are mostly of small molecules, and its desorptions mostly of weakly bound ones, near 200 K. The 55 free-energy barriers to desorption from metals were 22% off, mostly too high, which passes, but is no better than guessing one value for all (rev-vdW-DF2 was 30% off, mostly too low, and misses). Without Au and Ag r²SCAN+rVV10's error is 32%, which would miss. The 31 on bare oxides and graphite were 18% off, which passes (rev-vdW-DF2 was 29% off, and misses). The 20 prefactors of desorption were 1.5 decades off, mostly too high, which only just passes, but is no better than guessing one value for all. The 16 free-energy barriers to a first reaction on metals were 26% off, mostly too low, which misses (rev-vdW-DF2 was 26% off, mostly too low, and misses). The 14 free-energy barriers to a layer's decomposition on metals were 51% off, mostly too high, which misses, and is no better than guessing one value for all (rev-vdW-DF2 was 50% off, and misses). The worst was four times too high, in a perfect layer that left its fragments no free site, and 3 more layers gave no value. The 10 chances that a precursor reacts at a collision were 4.2 decades off, too high in 8, which misses, and is no better than guessing one value for all (rev-vdW-DF2 was 4.0 decades off, too high in 8, and misses). About half of those references are our estimates from the dose that saturates a face, whereas the calculation is for its best site. The 12 chances that H₂ or CH₄ reacts at a collision with a metal were 1.6 decades off, too high in 12, which passes (rev-vdW-DF2 was 1.0 decades off, too high in 10, and passes). The 43 full layers' densities were 27% off, which misses. On metals the outcome was right for 42 of 43 molecules that react on heating, and 18 of 27 that leave whole, which misses. Another 5 of its slowest cases hadn't ended. No rate was checked for a precursor of Mo, Ru or Hf, on a native oxide, or for any precursor on a layer.", "Outside the rates, energies are electronic ones, extrapolated to no smearing, with no zero-point, thermal or entropy terms and no spin–orbit coupling. They hold for this slab and coverage, and the slab's size wasn't varied for this case.", "The layer is one small, perfect patch, and its neighbours' rearranging adds noise to every energy. A molecule beside a gap, a step or an earlier loss may go much sooner. One that has made further bonds to the face or to its neighbours, which this layer leaves out, may go much later.", "These are calculated steps on ideal slabs, and no forecast of whether or where a film grows, even where the methods agree. A rule that we built on such steps called 22 of 50 published cases of selective deposition rightly (44%), where always saying “no selectivity” gets 25."], "binding": {"value": {"quantity": "adsorption energy, which is negative where it binds. With its sign turned it's the barrier to desorption, if none lies in the way of adsorption", "eV": {"r²SCAN+rVV10": -0.17, "optB88-vdW": -0.05, "rev-vdW-DF2": -0.02, "RPBE": 0.54}, "agreement": "The slab's 3 methods with dispersion agree on the sign, and span 0.15 eV, or 88% of r²SCAN+rVV10's value. RPBE, without dispersion, has the opposite sign to r²SCAN+rVV10."}, "held_by": "1 bond between its O and the face's Cu and 1 hydrogen bond between its H and the face's I", "shortest_distances_Å": {"its O to the face's Cu": 2.18, "its H to the face's I": 2.72}, "states": {"the surface alone": {"bonded_neighbours_Å": {"Cu84": "9 Cu at 2.44 to 2.53", "I132": "Cu105 2.68, Cu104 2.69, Cu101 2.70"}, "bader_charges_e": {"Cu84": -0.03, "I132": -0.36}, "work_function_eV": 4.16, "d_band_centres_from_the_fermi_level_eV": {"Cu84": -2.74}, "dipole_e_Å": 0.64}, "the free molecule": {"bonded_neighbours_Å": {"O141": "H142 0.96, H143 0.96", "H142": "O141 0.96"}, "bader_charges_e": {"O141": -1.13, "H142": 0.57}, "homo_lumo_gap_eV": {"r²SCAN+rVV10": 7.22}}, "the bound molecule": {"bonded_neighbours_Å": {"Cu84": "O141 2.18, 9 Cu at 2.47 to 2.57", "I132": "Cu104 2.68, Cu105 2.73, Cu101 2.82", "O141": "H143 0.97, H142 0.97, Cu84 2.18", "H142": "O141 0.97"}, "bader_charges_e": {"Cu84": 0.14, "I132": -0.4, "O141": -1.17, "H142": 0.58, "sum over the atoms from the gas": 0.01}, "work_function_eV": 4.05, "dipole_e_Å": 0.73}}, "vibrations": {"method": "r²SCAN+rVV10, harmonic, with imaginary wavenumbers written as negative", "moving_atoms": "H2O", "zero_point_energy_less_the_reactants_eV": 0.09, "wavenumbers_per_cm": [3759, 3578, 1613, 543, 482, 262, 230, 188, 117]}, "positions_Å": "Cu84 0.68 3.76 12.19; Cu101 0.74 8.80 12.14; Cu104 0.73 6.27 12.14; Cu105 2.92 7.54 12.14; I132 1.50 7.38 14.46; O141 0.70 3.80 14.37; H142 0.96 4.71 14.59; H143 -0.23 3.75 14.62"}, "reactions": [{"sort": "the group's replacement by the co-reactant", "equation": "C₂H₅* + H₂O → C₂H₆ + OH*", "reacting_bonds": {"where_the_path's_search_began": "at a Cu atom bonded to nine Cu, for the first molecule that was tried", "bonds_to_form": ["H142–C126"], "bonds_to_break": ["O141–H142"], "pairs_that_the_search_drew_together": ["O141–Cu84"], "bonds_free_to_break_or_stay": ["C126–Cu85", "C126–Cu87", "C126–Cu88"]}, "outcome": "One saddle was found on the path.", "values": [{"quantity": "barrier, from the bound molecule to the highest saddle", "eV": {"r²SCAN+rVV10": 0.58, "optB88-vdW": 0.49, "rev-vdW-DF2": 0.51, "RPBE": 0.44}, "agreement": "The slab's 3 methods with dispersion span 0.09 eV, or 16% of r²SCAN+rVV10's value."}, {"quantity": "energy of the highest saddle, from the reactants apart", "eV": {"r²SCAN+rVV10": 0.4, "optB88-vdW": 0.44, "rev-vdW-DF2": 0.49, "RPBE": 0.98}, "agreement": "The slab's 3 methods with dispersion agree on the sign, and span 0.09 eV, or 22% of r²SCAN+rVV10's value. RPBE, without dispersion, has the same sign as r²SCAN+rVV10."}, {"quantity": "reaction energy with all the products on the surface, from the reactants apart", "eV": {"r²SCAN+rVV10": -1.25, "optB88-vdW": -1.25, "rev-vdW-DF2": -1.1, "RPBE": -0.84}, "agreement": "The slab's 3 methods with dispersion agree on the sign, and span 0.15 eV, or 12% of r²SCAN+rVV10's value. RPBE, without dispersion, has the same sign as r²SCAN+rVV10."}, {"quantity": "reaction energy with the by-product in the gas, from the reactants apart", "eV": {"r²SCAN+rVV10": -0.87, "optB88-vdW": -0.83, "rev-vdW-DF2": -0.79, "RPBE": -1.09}, "agreement": "The slab's 3 methods with dispersion agree on the sign, and span 0.08 eV, or 9% of r²SCAN+rVV10's value. RPBE, without dispersion, has the same sign as r²SCAN+rVV10."}, {"quantity": "desorption energy of the by-product, which includes the surface's relaxation afterwards, with no barrier searched for", "eV": {"r²SCAN+rVV10": 0.38, "optB88-vdW": 0.41, "rev-vdW-DF2": 0.31, "RPBE": -0.25}, "agreement": "The slab's 3 methods with dispersion agree on the sign, and span 0.10 eV, or 26% of r²SCAN+rVV10's value. RPBE, without dispersion, has the opposite sign to r²SCAN+rVV10."}], "states": [{"state": "the path's start", "is": "a minimum", "energy_eV": -0.18, "lengths_Å": {"H142–C126": 3.05, "O141–H142": 0.97, "O141–Cu84": 2.18, "C126–Cu85": 2.32, "C126–Cu87": 2.3, "C126–Cu88": 2.16}, "bonded_neighbours_Å": {"Cu84": "O141 2.18, 9 Cu at 2.47 to 2.57", "Cu85": "C126 2.32, 9 Cu at 2.48 to 2.55", "Cu87": "C126 2.30, 9 Cu at 2.45 to 2.57", "Cu88": "C126 2.16, 9 Cu at 2.45 to 2.56", "C126": "H131 1.10, H130 1.11, C125 1.53, Cu88 2.16, Cu87 2.30, Cu85 2.32", "O141": "H143 0.97, H142 0.97, Cu84 2.18", "H142": "O141 0.97"}, "bader_charges_e": {"Cu84": 0.14, "Cu85": 0.12, "Cu87": 0.14, "Cu88": 0.14, "C126": -0.34, "O141": -1.17, "H142": 0.58, "sum over the atoms from the gas": 0.01}, "work_function_eV": 4.05, "dipole_e_Å": 0.73}, {"state": "the saddle", "is": "a saddle", "energy_eV": 0.4, "lengths_Å": {"H142–C126": 1.54, "O141–H142": 1.12, "O141–Cu84": 2.15, "C126–Cu85": 3.14, "C126–Cu87": 2.21, "C126–Cu88": 3.06}, "angles_deg": {"O141–H142–C126": 172, "Cu85–C126–H142": 78, "Cu87–C126–H142": 64, "Cu88–C126–H142": 113}, "imaginary_wavenumber_per_cm": 693, "bonded_neighbours_Å": {"Cu84": "O141 2.15, 9 Cu at 2.44 to 2.64", "Cu85": "9 Cu at 2.45 to 2.54", "Cu87": "C126 2.21, 9 Cu at 2.47 to 2.65", "Cu88": "9 Cu at 2.45 to 2.55", "C126": "H131 1.10, H130 1.10, C125 1.54, Cu87 2.21", "O141": "H143 0.97, H142 1.12, Cu84 2.15, Cu86 2.16", "H142": "O141 1.12"}, "bader_charges_e": {"Cu84": 0.14, "Cu85": 0.03, "Cu87": 0.14, "Cu88": 0.03, "C126": -0.35, "O141": -1.2, "H142": 0.52}, "work_function_eV": 4.1, "dipole_e_Å": 0.69, "other_bonds_since_the_reactants": "Cu86–O141 formed"}, {"state": "the path's end", "is": "a minimum", "energy_eV": -1.25, "lengths_Å": {"H142–C126": 1.1, "O141–H142": 2.91, "O141–Cu84": 2.01, "C126–Cu85": 3.68, "C126–Cu87": 3.84, "C126–Cu88": 3.71}, "bonded_neighbours_Å": {"Cu84": "O141 2.01, 9 Cu at 2.44 to 2.64", "Cu85": "9 Cu at 2.45 to 2.54", "Cu87": "O141 2.02, 9 Cu at 2.45 to 2.66", "Cu88": "9 Cu at 2.46 to 2.52", "C126": "H131 1.09, H130 1.09, H142 1.10, C125 1.52", "O141": "H143 0.96, Cu86 1.99, Cu84 2.01, Cu87 2.02", "H142": "C126 1.10"}, "bader_charges_e": {"Cu84": 0.19, "Cu85": 0.01, "Cu87": 0.19, "Cu88": 0.0, "C126": 0.04, "O141": -1.21, "H142": -0.03}, "work_function_eV": 4.1, "dipole_e_Å": 0.69, "other_bonds_since_the_reactants": "Cu86–O141 and Cu87–O141 formed"}, {"state": "the surface after the step", "is": "a minimum", "lengths_Å": {"O141–Cu84": 2.02}, "bonded_neighbours_Å": {"Cu84": "O141 2.02, 9 Cu at 2.44 to 2.63", "Cu85": "9 Cu at 2.45 to 2.54", "Cu87": "O141 2.02, 9 Cu at 2.45 to 2.66", "Cu88": "9 Cu at 2.46 to 2.52", "O141": "H143 0.96, Cu86 2.00, Cu87 2.02, Cu84 2.02"}, "bader_charges_e": {"Cu84": 0.19, "Cu85": 0.01, "Cu87": 0.19, "Cu88": -0.01, "O141": -1.21}, "work_function_eV": 4.14, "dipole_e_Å": 0.66, "other_bonds_since_the_reactants": "Cu86–O141 and Cu87–O141 formed"}, {"state": "the leaving gas", "is": "a molecule of C₂H₆", "lengths_Å": {"H142–C126": 1.09}, "bonded_neighbours_Å": {"C126": "H142 1.09, H131 1.09, H130 1.09, C125 1.52", "H142": "C126 1.09"}, "bader_charges_e": {"C126": 0.06, "H142": -0.02}, "homo_lumo_gap_eV": {"r²SCAN+rVV10": 8.37}}], "vibrations_at_its_top": {"method": "r²SCAN+rVV10, harmonic, with imaginary wavenumbers written as negative", "moving_atoms": "C2H7O", "zero_point_energy_less_the_reactants_eV": -0.03, "wavenumbers_per_cm": [3727, 3080, 3059, 2998, 2985, 2925, 1646, 1489, 1472, 1413, 1387, 1255, 1167, 1097, 1023, 967, 895, 794, 682, 448, 367, 342, 251, 212, 191, 118, 116, 102, 75, -691]}, "positions_Å": {"the saddle": "Cu84 0.67 3.79 12.12; Cu85 2.90 5.01 12.08; Cu86 0.66 1.27 12.14; Cu87 2.99 2.53 12.30; Cu88 5.11 3.77 12.06; C125 3.14 2.20 15.74; C126 3.34 2.98 14.43; H127 3.27 1.12 15.59; H128 2.15 2.35 16.17; H129 3.88 2.50 16.49; H130 4.40 2.88 14.17; H131 3.20 4.06 14.63; O141 0.78 2.55 13.87; H142 1.88 2.68 14.04; H143 0.22 2.71 14.65", "the surface after the step": "Cu84 0.68 3.82 12.16; Cu85 2.92 5.02 12.07; Cu86 0.64 1.22 12.14; Cu87 2.96 2.51 12.17; Cu88 5.08 3.76 12.09; O141 1.42 2.48 13.48; H143 1.42 2.52 14.44"}}], "rates": {"about": "Rates are by transition-state theory, from each named method's energies on r²SCAN+rVV10's structures, with a value for each temperature. The spread is the range of the methods' logarithms. rev-vdW-DF2 and optB88-vdW are close kin, so their agreement shows little. Gases are ideal, with their translation, rigid rotation, symmetry number and spin. Calculated vibrations are r²SCAN+rVV10's harmonic ones, of the whole molecule and of the surface's light atoms that it engages. A small imaginary one counts as real, and any under 50 cm⁻¹ is raised to that. Every site is taken to cover 0.2 nm², to match the calculated one, to ignore its neighbours and to trap each molecule that strikes it while it's empty. Desorption follows from that by detailed balance. “At once” marks a constant over kT/h, about 10¹³ s⁻¹, where this theory fails and no spread is given. A reaction's rate is how fast an unreacted site is converted for good, if that were its only reaction. A layer's group that leaves as a molecule counts as lost only once it's in the gas. The rate includes the wait for a molecule, so it can't exceed the collisions, and methods that all reach that limit may still differ on the barrier. Tunnelling, other conformers and a weakly bound molecule's free gliding are left out, so the spread isn't the whole error. These are single steps on an ideal face, and not rates of growth.", "celsius": [150, 250, 350, 450], "gas_pressure_Pa": 10, "log10_collisions_with_a_site_per_second": [4.8, 4.7, 4.7, 4.7], "the_whole_molecule": {"vibrations": "calculated", "entropy_of_adsorption_J_per_mol_K_at_250_C_and_1_bar": -140, "desorption": {"log10_rate_constant_per_second": {"r²SCAN+rVV10": ["at once", "at once", "at once", "at once"], "rev-vdW-DF2": ["at once", "at once", "at once", "at once"], "optB88-vdW": ["at once", "at once", "at once", "at once"]}}, "log10_share_of_sites_taken_if_it_did_not_react": {"r²SCAN+rVV10": [-10.2, -10.4, -10.6, -10.6], "rev-vdW-DF2": [-12.1, -12.0, -11.8, -11.7], "optB88-vdW": [-11.7, -11.6, -11.6, -11.5], "spread": [1.9, 1.6, 1.2, 1.1]}}, "reactions": [{"equation": "C₂H₅* + H₂O → C₂H₆ + OH*", "vibrations": "calculated", "over_its_transition_state_from_the_bound_molecule": {"log10_prefactor_per_second_at_250_C": 12.5, "arrhenius_activation_energy_eV_at_250_C": {"r²SCAN+rVV10": 0.46, "rev-vdW-DF2": 0.39, "optB88-vdW": 0.37}, "log10_rate_constant_per_second": {"r²SCAN+rVV10": [7.0, 8.1, 8.8, 9.3], "rev-vdW-DF2": [7.8, 8.7, 9.3, 9.8], "optB88-vdW": [8.1, 8.9, 9.5, 9.9], "spread": [1.1, 0.8, 0.7, 0.6]}}, "log10_reverse_rate_constant_per_second": {"r²SCAN+rVV10": [-6.7, -3.3, -0.9, 0.8], "rev-vdW-DF2": [-6.0, -2.7, -0.4, 1.2], "optB88-vdW": [-7.1, -3.6, -1.2, 0.6], "spread": [1.1, 0.9, 0.8, 0.6]}, "desorption_of_its_by_product": {"log10_prefactor_per_second_at_250_C": 14.1, "arrhenius_activation_energy_eV_at_250_C": {"r²SCAN+rVV10": 0.28, "rev-vdW-DF2": 0.21, "optB88-vdW": 0.31}, "log10_rate_constant_per_second": {"r²SCAN+rVV10": [10.7, 11.4, 11.8, 12.1], "rev-vdW-DF2": [11.5, 12.0, 12.3, 12.5], "optB88-vdW": [10.3, 11.0, 11.5, 11.8], "spread": [1.2, 1.0, 0.8, 0.7]}}, "log10_chance_that_a_colliding_molecule_reacts_before_it_leaves": {"r²SCAN+rVV10": [-8.0, -7.1, -6.5, -6.0], "rev-vdW-DF2": [-9.0, -8.0, -7.2, -6.6], "optB88-vdW": [-8.4, -7.4, -6.8, -6.3], "spread": [1.0, 0.9, 0.7, 0.6]}, "log10_rate_per_site_per_second": {"r²SCAN+rVV10": [-3.2, -2.4, -1.8, -1.3], "rev-vdW-DF2": [-4.3, -3.2, -2.5, -2.0], "optB88-vdW": [-3.6, -2.7, -2.1, -1.6], "spread": [1.1, 0.8, 0.7, 0.7]}}]}, "run_times": ["r²SCAN+rVV10 relaxation, with the learned potential PET-MAD choosing the steps, 5 runs (135 to 143 atoms): 144 to 1,189 s each on 16 vCPUs (AMD EPYC, Intel Xeon).", "r²SCAN+rVV10 single point, with a search for lower electronic states, 8 runs (135 to 143 atoms): 888 to 3,342 s each on 16 vCPUs (AMD EPYC, Intel Xeon).", "r²SCAN+rVV10 relaxation of a molecule in the DFT code, with the learned potential PET-MAD choosing the steps, 2 runs (3 to 8 atoms): 14 to 57 s each on 8 vCPUs (AMD EPYC, Intel Xeon).", "r²SCAN+rVV10 single point of a molecule in the DFT code, with a search for lower electronic states, 2 runs (3 to 8 atoms): 15 to 76 s each on 8 vCPUs (AMD EPYC, Intel Xeon).", "search for the step's paths with the learned potential PET-MAD and D3(BJ) (143 atoms): 4,034 s on 32 vCPUs (AMD EPYC).", "r²SCAN+rVV10 search for saddles and their ends in the DFT code, with the learned potential PET-MAD choosing the steps (143 atoms): 10,478 s on 16 vCPUs (Intel Xeon).", "anneals by molecular dynamics, and relaxations with a learned potential, and not DFT (135 atoms): 46 s on one shared H100.", "rev-vdW-DF2 single point of a molecule in the DFT code, with a search for lower electronic states, 2 runs (3 to 8 atoms): 9 to 24 s each on 8 vCPUs (AMD EPYC, Intel Xeon).", "optB88-vdW single point of a molecule in the DFT code, with a search for lower electronic states, 2 runs (3 to 8 atoms): 16 to 23 s each on 8 vCPUs (AMD EPYC, Intel Xeon).", "RPBE single point of a molecule in the DFT code, with a search for lower electronic states, 2 runs (3 to 8 atoms): 6 to 13 s each on 8 vCPUs (AMD EPYC, Intel Xeon).", "rev-vdW-DF2 single point, with a search for lower electronic states (140 atoms): 479 s on 16 vCPUs (AMD EPYC).", "optB88-vdW single point, with a search for lower electronic states (140 atoms): 692 s on 16 vCPUs (Intel Xeon).", "RPBE single point, with a search for lower electronic states (140 atoms): 488 s on 16 vCPUs (AMD EPYC).", "rev-vdW-DF2 single points on 4 structures in the DFT code, with a search for lower electronic states (143 atoms): 2,173 s on 16 vCPUs (AMD EPYC).", "optB88-vdW single points on 4 structures in the DFT code, with a search for lower electronic states (143 atoms): 3,995 s on 16 vCPUs (Intel Xeon).", "RPBE single points on 4 structures in the DFT code, with a search for lower electronic states (143 atoms): 3,400 s on 16 vCPUs (Intel Xeon).", "r²SCAN+rVV10 force constants by finite differences in the DFT code, 5 runs (135 to 143 atoms): 989 to 5,725 s each on 16 vCPUs (AMD EPYC, Intel Xeon).", "r²SCAN+rVV10 force constants by finite differences in the DFT code, 2 runs (3 to 8 atoms): 57 to 477 s each on 8 vCPUs (AMD EPYC, Intel Xeon)."]}